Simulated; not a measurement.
{"subject": "Diffusion of one W adatom on Mg(0001)", "series": ["Adatoms on Mg(0001), in which the adatom changes", "W adatoms on metals' close-packed faces, in which the substrate's metal changes"], "substrate": "The cell has Mg₆₄ and one adatom, in 12.71 × 12.71 Å at 60°, and is 23.2 Å high. It was cut from the hcp crystal (a = 3.177 Å in r²SCAN+rVV10, and r²SCAN+rVV10's c/a of 1.618), with close-packed rows along x, and its lowest 32 atoms are held. The clean slab was relaxed in each semilocal method, also from one random shake, which found nothing lower by over 0.02 eV. No other reconstruction was tried, whatever the real face does.", "method": {"r²SCAN+rVV10": "Plane-wave PAW in the DFT code, with a cutoff of 450 eV (the middle of a smooth one), 3 × 3 k-points centred on Γ, Gaussian smearing of 0.15 eV extrapolated to zero, and a dipole correction. Spin is collinear, with a free moment. Each site and saddle is converged to 0.03 eV/Å on DFT's own forces, and each saddle's DFT curvature along its path is negative or nearly zero, unless a doubt says otherwise. Forces had an SCF tolerance of 1e-6 eV an atom, which is looser than the default. Each energy had the default, and the program's search for lower electronic states.", "PBEsol": "Converged in the same way at its own lattice constant (-0.0%), with a cutoff of 420 eV. r²SCAN+rVV10's points didn't give its barriers, so it had a search of its own, from those paths.", "RPBE": "Converged in the same way at its own lattice constant (+1.7%), with a cutoff of 420 eV. Its points began at r²SCAN+rVV10's, and it had no search of its own for other sites or paths.", "search": "The learned potential PET-MAD-S v1.6.0 and then PET-OMat-S v1.0.0, corrected to this case's 17 r²SCAN+rVV10 points, proposed the structures. From 6 unlike places it found 1 site and traced 2 paths between sites, and 2 exchanges with one surface atom, of which DFT followed the lowest if it came within about 0.6 eV of the hops. Every energy here is DFT's, but which sites a saddle joins, and the stability of each point in other directions, rest on that corrected potential. An exchange that DFT didn't follow can still end far below the adatom's lowest site.", "left_out": "The energies have no zero-point or thermal part, and no spin–orbit coupling. The cell is neutral, and the surface has no defects but those named."}, "known_errors": ["Against 87 measured barriers on flat faces, mostly of metals, r²SCAN+rVV10's median error is 26% (0.08 eV), more often too high than too low, which misses our mark of 20%. Between cases that share an adatom or a substrate and differ by over 0.1 eV, it has the right order in 169 of 186 pairs, with a mean error of 47% of the mean difference. The measurements have errors too, and those of different laboratories sometimes differ severalfold. On the 67 that all three have, the median errors are 25% in r²SCAN+rVV10, 26% in PBEsol and 19% in RPBE.", "Against 26 measured adsorption energies of metal atoms, nearly all on metals, r²SCAN+rVV10's median error is 26% (0.53 eV; always guessing the measured median gives 15%), and it binds too strongly in 21. That misses our mark of 10%.", "A harder search from other starts, begun on another potential, was made for 24 random cases of this sort. It changed none of 31 barriers by over 0.03 eV, and 2 more had a value in only one of the searches. Rearranged structures are only met by chance, and it met one over 0.1 eV below the usual search's lowest in 1 of those cases. In one its lowest site was 1.6 eV (20%) higher.", "In 15 random cases on flat metals, two more layers with a finer k-mesh and more vacuum changed barriers by a mean of 0.01 eV (2% of their mean size) and at most 0.03 eV, and adsorption energies by a mean of 0.04 eV (1% or less of their mean size) and at most 0.14 eV. In 1 case the larger cell gave no barrier. In one more the two cells' lowest sites were unlike structures, 2.8 eV apart.", "In 11 random cases on flat metals, a wider cell changed barriers by a mean of 0.01 eV (3% of their mean size) and at most 0.07 eV, and adsorption energies by a mean of 0.04 eV (1% of their mean size) and at most 0.11 eV. In one more the two cells' lowest sites were unlike structures, 1.1 eV apart."], "meanings": "An adsorption energy is from the clean slab and the free atom, and is negative where the atom binds. A barrier for hopping is the highest saddle on the lowest route that was found from the adatom's lowest site to a copy of it, less that site's energy. A structure counts as rearranged, and not as a site, if an atom of the slab has left its place, or if the adatom lies over 2 Å below where it would touch the slab from above (by covalent radii). In an exchange the adatom takes a surface atom's place, and that atom becomes the adatom. Its barrier also counts from the lowest site.", "doubts": ["Some of these results are doubtful; see the notes after them."], "energies_eV": {"barrier for hopping, in the easiest direction": {"r²SCAN+rVV10": 0.055, "PBEsol": 0.052, "RPBE": 0.07}, "barrier for exchange with a surface atom": {"PBEsol": 0.042}, "adsorption energy": {"r²SCAN+rVV10": -2.396, "PBEsol": -2.781, "RPBE": -2.169}}, "agreement_between_methods": ["The barrier for hopping spans 0.018 eV among these 3 methods, or 31% of their mean size.", "The adsorption energy spans 0.612 eV among these 3 methods, or 25% of their mean size.", "They agree on the sign of each energy that more than one of them gives."], "rates_per_second": {"about": "At 25, 100, 250 and 400 °C, for crossing one copy of that saddle from the site that its barrier counts from, by transition-state theory with no tunnelling or recrossing. Every method takes r²SCAN+rVV10's prefactors, which treat the adatom alone, on a held slab, as a quantum harmonic oscillator. The prefactors haven't been checked against measurements, and an error of 0.1 eV in a barrier changes a rate 49-fold at 25 °C and 5.6-fold at 400 °C.", "hopping, in the easiest direction": {"prefactor": "1.3e12, 1.3e12, 1.3e12, 1.3e12 (from vibrations of 1.0, 1.9 and 2.6 THz at the site, and 1.5 and 2.5 THz across the saddle)", "note": "The barrier is under 3 kT from 25 °C in r²SCAN+rVV10, PBEsol and RPBE. The motion is then no longer by separate hops, and the rate is only a scale.", "r²SCAN+rVV10": "1.5e11, 2.3e11, 3.8e11, 5.0e11", "PBEsol": "1.7e11, 2.6e11, 4.1e11, 5.2e11", "RPBE": "8.4e10, 1.5e11, 2.7e11, 3.8e11", "fastest_over_slowest": "2, 1.8, 1.5, 1.4"}, "exchange with a surface atom": {"prefactor": "1.3e12, 1.3e12, 1.3e12, 1.3e12 (assumed to be that for hopping in the easiest direction, so these rates may be tenfold off or more)", "note": "The barrier is under 3 kT from 25 °C in PBEsol. The motion is then no longer by separate hops, and the rate is only a scale.", "PBEsol": "2.5e11, 3.5e11, 5.1e11, 6.2e11"}}, "routes_in_r²SCAN+rVV10": {"barrier for hopping, in the easiest direction": "Routes of this height span the whole plane. On the corrected potential one of them has 2 moves, of 1.6 and 1.6 Å, and advances by (-1.6, 2.8) Å."}, "sites_and_saddles_in_r²SCAN+rVV10": {"lowest site": {"place": "a bridge", "nearest_neighbours_A": "1 Mg at 2.74, 1 Mg at 2.75, 1 Mg at 3.08, 1 Mg at 3.10", "height_over_the_clean_slab's_outermost_atom_A": 1.84, "most_displaced_atom_of_the_slab": "Mg, by 0.32 Å", "adatom's_Hirshfeld_moment_muB": 4.22, "cell's_moment_muB": 4.15, "change_in_the_work_function_eV": -0.15, "atoms_around_the_adatom_A": "W 0.00 0.00 0.00; Mg 1.75 -0.01 -2.11; Mg -1.76 -0.01 -2.11; Mg 0.00 2.59 -1.67; Mg 0.00 -2.60 -1.70; Mg 3.20 2.74 -1.83; Mg -3.21 2.74 -1.83; Mg 3.20 -2.78 -1.84; Mg 0.00 0.89 -4.53; Mg -3.20 -2.78 -1.84"}, "saddle of the hop": {"energy_over_the_lowest_site_eV": 0.055, "place": "0.2 Å from an fcc hollow (above no atom of the second layer)", "nearest_neighbours_A": "1 Mg at 2.77, 2 Mg at 2.83", "height_over_the_clean_slab's_outermost_atom_A": 1.9, "most_displaced_atom_of_the_slab": "Mg, by 0.27 Å", "adatom's_Hirshfeld_moment_muB": 4.32, "cell's_moment_muB": 4.14, "change_in_the_work_function_eV": -0.16, "adatom's_rough_share_of_the_motion_along_the_path": 0.7, "atoms_around_the_adatom_A": "W 0.00 0.00 0.00; Mg 1.52 0.88 -2.14; Mg -0.18 -1.98 -2.02; Mg -1.80 0.83 -2.01; Mg 2.96 -1.90 -1.80; Mg -0.17 3.52 -1.80"}}, "in_the_other_searches": {"PBEsol": {"lowest site": {"place": "a bridge", "nearest_neighbours_A": "2 Mg at 2.71, 1 Mg at 2.97, 1 Mg at 2.99", "size_of_the_adatom's_moment_muB": 3.66}, "saddle of the easiest hop": {"nearest_neighbours_A": "1 Mg at 2.61, 2 Mg at 2.84", "size_of_the_adatom's_moment_muB": 3.54}}}, "clean_surface": {"work_function_eV": {"r²SCAN+rVV10": 3.96, "PBEsol": 3.86, "RPBE": 3.73}}, "free_atom": {"moment_muB": {"r²SCAN+rVV10": 6.0, "PBEsol": 6.0, "RPBE": 6.0}, "note": "Each is that method's lowest state, while the real atom has 4 unpaired electrons (by ASE's table)."}, "notes_on_the_results": {"doubts": ["The search met a structure in which the atom has gone beneath the surface, or displaced or reacted with its atoms, and which is 2.08 eV lower in PBEsol. So any barriers are those of a metastable adatom, and the barrier to that structure, which wasn't calculated, may be lower."]}, "run_times": ["r²SCAN+rVV10 relaxation of a bulk metal in the DFT code (2 atoms): 15 s on 8 vCPUs (AMD EPYC).", "r²SCAN+rVV10 relaxation of a clean slab (64 atoms): 142 s on 16 vCPUs (AMD EPYC).", "search for sites and paths on the learned potential PET-MAD-S v1.6.0 (65 atoms): 128 s on 8 vCPUs (Intel Xeon).", "r²SCAN+rVV10 single points that steer the search in the DFT code, 6 runs (65 atoms): 54 to 254 s each on 16 vCPUs (AMD EPYC, Intel Xeon).", "search for sites and paths on the learned potential PET-OMat-S v1.0.0, corrected to the DFT points so far, 11 runs (65 atoms): 106 to 352 s each on 8 vCPUs (AMD EPYC, Intel Xeon).", "r²SCAN+rVV10 points that settle a minimum, and its search for lower states, in the DFT code (65 atoms): 316 s on 16 vCPUs (AMD EPYC).", "r²SCAN+rVV10 points that settle a saddle, and its search for lower states, in the DFT code, 2 runs (65 atoms): 180 to 319 s each on 16 vCPUs (AMD EPYC, Intel Xeon).", "r²SCAN+rVV10 single point of a clean slab, with the search for lower states, in the DFT code (64 atoms): 157 s on 16 vCPUs (AMD EPYC).", "r²SCAN+rVV10 states of a free atom in the DFT code (1 atoms): 31 s on 8 vCPUs (AMD EPYC).", "r²SCAN+rVV10 single points for the adatom's vibrations in the DFT code, 2 runs (65 atoms): 336 to 433 s each on 16 vCPUs (AMD EPYC, Intel Xeon).", "PBEsol relaxation of a bulk metal in the DFT code (2 atoms): 7 s on 8 vCPUs (AMD EPYC).", "PBEsol relaxation of a clean slab, 2 runs (64 atoms): 26 to 138 s each on 16 vCPUs (AMD EPYC, Intel Xeon).", "PBEsol single point of a clean slab, with the search for lower states, in the DFT code (64 atoms): 162 s on 16 vCPUs (Intel Xeon).", "PBEsol states of a free atom in the DFT code (1 atoms): 13 s on 8 vCPUs (AMD EPYC).", "PBEsol points that settle a minimum, and its search for lower states, in the DFT code, 4 runs (65 atoms): 110 to 508 s each on 16 vCPUs (AMD EPYC, Intel Xeon).", "PBEsol points that settle a saddle, and its search for lower states, in the DFT code, 5 runs (65 atoms): 173 to 472 s each on 16 vCPUs (Intel Xeon).", "PBEsol single points that steer the search in the DFT code, 2 runs (65 atoms): 55 to 126 s each on 16 vCPUs (AMD EPYC, Intel Xeon).", "RPBE relaxation of a bulk metal in the DFT code (2 atoms): 7 s on 8 vCPUs (AMD EPYC).", "RPBE relaxation of a clean slab, 2 runs (64 atoms): 17 to 274 s each on 16 vCPUs (AMD EPYC, Intel Xeon).", "RPBE single point of a clean slab, with the search for lower states, in the DFT code (64 atoms): 136 s on 16 vCPUs (AMD EPYC).", "RPBE states of a free atom in the DFT code (1 atoms): 13 s on 8 vCPUs (AMD EPYC).", "RPBE points that settle a minimum, and its search for lower states, in the DFT code (65 atoms): 111 s on 16 vCPUs (AMD EPYC).", "RPBE points that settle a saddle, and its search for lower states, in the DFT code, 2 runs (65 atoms): 175 to 513 s each on 16 vCPUs (AMD EPYC, Intel Xeon)."]}